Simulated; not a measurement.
{"step": "MoHOCl3* + H* → MoOCl3* + H2*", "face": "Mo(110)", "about": "Part of a network of reactions for the thermal atomic layer deposition of Mo on itself. The slab was cut from the crystal at rev-vdW-DF2's lattice (a = 3.149 Å), and is 6.7 Å thick, with its lowest 50% of atoms held. In rev-vdW-DF2's tests of this slab with Cl, CO and an adatom, a finer k-mesh than the energies' moved an energy of adsorption by up to 0.03 eV (1.5%), a wider cell (where the site was the same) by 0.02 eV (0.8%), and more held layers by 0.02 eV (0.9%), where the percentages are of those energies' mean size. ", "method": "Plane-wave PAW DFT in our DFT code. rev-vdW-DF2 made the structures and vibrations, from starts that learned potentials proposed, and r²SCAN+rVV10, optB88-vdW and RPBE are single points on those structures. optB88-vdW is close kin to rev-vdW-DF2, so their agreement shows little, and RPBE has no dispersion, so it binds large fragments too weakly. A star marks what is adsorbed. Each fragment is alone in its cell on a clean face, where a film that grows is crowded and rough. Energies are electronic, with no zero-point energy unless they say so. The slab is Mo64, with its lowest 32 atoms held, in a cell of 1.12 nm² by 25 Å, with a dipole correction. Its k-mesh is 2×2 shifted for structures and 3×3 for energies, which are extrapolated from a Gaussian smearing of 0.2 eV. Each energy had a search for lower electronic states. rev-vdW-DF2's also tested for a magnet, and the other methods have spin only where it found one. Wavenumbers are with the slab held still, so by the reduced mass the stretch of a bond to one of its atoms is too low, by up to about half where that atom is much the lighter. Reactants and products are each at their lowest found, and apart, from runs that aren't among those timed here. For a metal complex that any cycle doses, a whole silane, H2, O2, O3 and N2O, that is only among the forms in which it lands from the gas. Atoms count as bonded within 1.22 times the sum of their covalent radii plus 0.1 Å, and hollows of different stacking aren't told apart.", "search": "The learned potential PET-MAD began 36 scans and 80 guesses with the bonds half made, and refined the lowest, which it also tried at 24 other places. Another learned potential climbed from 32 copies of the lowest tops. DFT tried 1 of the lowest paths, and a lower one may exist. Moves between sites and conformers are taken to be faster than the step. One calculator jumped between all these structures, which is the likely cause of any warning on its trajectory's energy.", "known_errors": ["Against 15 barriers of small molecules on Ru, Rh, Ir and NiAl, derived from measurements (three are those of functionals that match molecular beams, one of them RPBE), the mean absolute error was 0.41 eV (46% of the mean size) in rev-vdW-DF2, 0.50 (55%) in r²SCAN+rVV10, 0.35 (39%) in optB88-vdW and 0.16 (18%) in RPBE. On average rev-vdW-DF2 put the 7 from the gas 0.56 eV (77%) too low, the 5 splittings on the surface 0.29 eV (31%) too low and the 3 recombinations 0.28 eV (22%) too high. In rev-vdW-DF2, 29 differences between them of over 0.2 eV (0.87 on average) were 58% off, and 86% had the right sign. So rev-vdW-DF2 missed our pass mark (0.2 eV and 25%, with differences under 50% off and 85% right in sign). RPBE met it. Trends between faces are barely tested. No measured case had a halogen, a precursor or a large ligand, or was on Mo or a silicide.", "In all 26 whole reactions that were checked against tabulated enthalpies (of metal halides, carbonyls and RuO₄), all four methods put the way from the gaseous precursor to the film too far uphill, by a mean 1.6 to 1.9 eV a molecule (47% to 57% of the mean size). Their spread doesn't show this error, and how it's shared among the steps is unknown.", "A random 162 steps were searched again on PET-MAD alone, about three times as hard and from another seed. In rev-vdW-DF2 its top was over 0.1 eV lower (about 14% of a typical barrier) in 24, and that much higher in 11. Only 10 of the lower ones were converged saddles that lead to the products, and those were at most 0.5 eV lower.", "As a test of the program alone, VASP made r²SCAN+rVV10 single points on the same structures for 1099 steps of smaller fragments without spin. Its barriers differed from our DFT code's by a mean 0.004 eV (0.6% of their mean size), and by at most 0.03."], "outcome": "On the lowest proposed path DFT couldn't converge this step's saddle, so the barrier is only an estimate, which may be too high or too low. The top is no stationary point: DFT relaxed it with its reacting coordinates held where PET-MAD's path was highest, and with springs on any other bond within the adsorbate that was about to part. Its distances from the slab were held too, as a first relaxation slid away from that point or was otherwise unsound. ", "reaction_energy_eV": {"rev-vdW-DF2": 0.46, "r²SCAN+rVV10": 0.52, "optB88-vdW": 0.44, "RPBE": 0.65, "range": "0.21 eV, 41% of their mean size (0.08 eV without RPBE)", "signs": "agree"}, "in_rev-vdW-DF2": {"apart": {"MoHOCl3*": "Mo to 4 Mo; Cl to 2 Mo; Cl to 3 Mo; H to 2 Mo; O to 3 Mo", "H*": "H to 3 Mo", "MoOCl3*": "Mo to 4 Mo; Cl to 3 Mo; Cl to 2 Mo (×2); O to 3 Mo", "H2*": "H to 1 Mo (×2)"}, "at_the_top": {"bonds_to_the_slab_Å": {"Mo1–Mo(s)": [2.45, 2.59, 2.74, 2.99], "Cl2–Mo(s)": [2.56, 2.57, 2.86], "Cl3–Mo(s)": [2.53, 2.62], "H5–Mo(s)": [1.84], "O6–Mo(s)": [2.1, 2.1, 2.14], "H7–Mo(s)": [1.83]}, "own_bonds_Å": {"Mo1–Cl2": 2.86, "Mo1–Cl3": 2.85, "Mo1–Cl4": 2.31, "Mo1–O6": 2.19}, "bader_charge_e": -2.22, "bader_charges_e": {"Mo1": 0.84, "Cl2": -0.59, "Cl3": -0.59, "Cl4": -0.54, "H5": -0.1, "O6": -1.1, "H7": -0.14}, "work_function_eV": {"clean": 4.84, "with_it": 5.24}, "d_band_centre_of_the_bonded_atoms_when_clean_eV": -0.21, "largest_move_of_a_slab_atom_Å": 0.18, "wavenumbers_cm-1": "720i 92i 64i 47 64 102 120 130 151 181 213 225 261 326 348 364 388 460 612 1598 1692", "structure_Å": "Mo1 0.00 0.00 1.88; Cl2 1.00 -2.67 2.08; Cl3 -2.42 -1.48 2.19; Cl4 1.11 0.39 3.88; H5 2.73 1.37 1.69; O6 -0.46 2.09 1.39; H7 3.64 0.87 1.82; Mo(s) -1.12 -1.29 -0.07; Mo(s) -1.95 1.38 0.09; Mo(s) 1.66 -1.22 0.08; Mo(s) 0.91 1.29 0.01; Mo(s) -0.11 -3.83 0.07; Mo(s) 2.66 -3.90 0.09; Mo(s) -3.82 -1.19 0.10; Mo(s) 3.55 1.29 0.04; Mo(s) -0.18 3.81 0.15"}}, "run_times": ["a search for a fragment's poses with the learned potential PET-MAD (70 atoms): 449 s on 16 vCPUs (AMD EPYC).", "a search for a step's saddles with the learned potential PET-MAD (71 atoms): 2,926 s on 16 vCPUs (Intel Xeon).", "rev-vdW-DF2 search for a saddle and its ends in our DFT code, with the learned potential PET-MAD choosing the steps (71 atoms): 948 s on 16 vCPUs (AMD EPYC).", "rev-vdW-DF2 relaxation of a slab in our DFT code (64 atoms): 29 s on 16 vCPUs (AMD EPYC).", "rev-vdW-DF2 single point on a slab in our DFT code, with a search for lower electronic states, 3 runs (64 to 71 atoms): 20 to 447 s each on 16 vCPUs (AMD EPYC, Intel Xeon).", "r²SCAN+rVV10 single point on a slab in our DFT code, with a search for lower electronic states, 2 runs (64 to 71 atoms): 166 to 405 s each on 16 vCPUs (AMD EPYC, Intel Xeon).", "optB88-vdW single point on a slab in our DFT code, with a search for lower electronic states, 2 runs (64 to 71 atoms): 41 to 60 s each on 16 vCPUs (AMD EPYC).", "RPBE single point on a slab in our DFT code, with a search for lower electronic states, 2 runs (64 to 71 atoms): 45 to 145 s each on 16 vCPUs (AMD EPYC, Intel Xeon).", "searches for saddles and their ends with a learned potential, and not DFT (71 atoms): 21 s on one shared H100.", "rev-vdW-DF2 relaxation of a held top in our DFT code, with the learned potential PET-MAD choosing the steps (71 atoms): 172 s on 16 vCPUs (AMD EPYC).", "rev-vdW-DF2 force constants of an adsorbate by finite differences in our DFT code, 2 runs (71 atoms): 316 to 485 s each on 16 vCPUs (AMD EPYC, Intel Xeon)."]}